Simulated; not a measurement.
{"formula": "La2Ag2GeSi", "space_group": "P3m1", "property": "orbital make-up of the electronic states", "method": {"name": "r²SCAN, with Löwdin's projections of the states", "program": "our DFT code", "known_error": "In our tests on 61 crystals, our DFT code and VASP agreed within 0.05 eV on a centre and 1 point on a share nine times in ten, but another choice of orbitals often changes a share by 10 to 60% of itself, and typically moves a centre by 0.1 eV, or by 0.3 for an early metal's d and 0.7 for a metal's p."}, "notes": ["Our DFT code projects the states on free atoms' orbitals, made orthogonal by Löwdin's method, and our own script averages over energy, so counts and shares are approximate.", "A shell's centre is the mean energy of the middle 80% of its filled states, over all its element's atoms, and its marks are the means around their 10% and 90% points. Its count includes its share of the bonds, so a formally empty shell has one too.", "Energies are from the Fermi level, and states are counted down to −12 eV, or −17 for La 5d, Ge 4s, Ge 4p and Si 3p. A shell may have gaps between its marks, so its centre is a mean and needn't be a level. Weight in a distant band can pull a mark far out, and the centre too.", "Densities of states are of both spins, and are converged to about 5%, except beside narrow peaks and in dips. Those at the Fermi level are averaged over about 0.1 eV, so beside a steep edge they take in its tail.", "The rest of the states lies in shells that aren't named, such as most elements' outer s, or in no orbital, as between the atoms. Most metals' empty p shells aren't projected on, so their neighbours' counts and shares take in part of that weight.", "The d shell of La is wide enough to take in part of the neighbours' states, so its weight in the filled states and at the Fermi level can be too high.", "The f shell of La is empty in the free atom, so its count is mixed in from other states, and its weight in the filled states and at the Fermi level depends much on the projection."], "structure": {"cell": {"a": 4.517, "c": 8.107}, "sites": [["La", "1a", 0, 0, 0], ["La", "1a", 0, 0, 0.4988], ["Ag", "1b", "1/3", "2/3", 0.243], ["Ag", "1c", "2/3", "1/3", 0.7398], ["Ge", "1b", "1/3", "2/3", 0.7742], ["Si", "1c", "2/3", "1/3", 0.2714]], "relaxed_in": "r²SCAN", "starting_structure": "a calculated one from the Open Quantum Materials Database"}, "values": {"filled_shells": {"La 5d": {"electrons_per_atom": 2.0, "centre_eV": -2.64, "lower_mark_eV": -7.2, "upper_mark_eV": -0.9}, "La 4f": {"electrons_per_atom": 0.2, "centre_eV": -1.87, "lower_mark_eV": -5.7, "upper_mark_eV": -0.7}, "Ag 4d": {"electrons_per_atom": 9.7, "centre_eV": -5.55, "lower_mark_eV": -6.0, "upper_mark_eV": -4.7}, "Ge 4s": {"electrons_per_atom": 1.4, "centre_eV": -8.62, "lower_mark_eV": -9.3, "upper_mark_eV": -4.5}, "Ge 4p": {"electrons_per_atom": 3.3, "centre_eV": -2.15, "lower_mark_eV": -5.3, "upper_mark_eV": -0.9}, "Si 3p": {"electrons_per_atom": 3.3, "centre_eV": -2.16, "lower_mark_eV": -5.3, "upper_mark_eV": -0.9}}, "states_at_the_fermi_level_per_eV_per_atom": 0.11, "mean_states_per_eV_per_atom_in_ranges_from_the_fermi_level": {"−1.5 to 0 eV": 0.54, "−0.3 to 0 eV": 0.048, "0 to 0.3 eV": 0.59, "0 to 1.5 eV": 0.61}, "shares_at_the_fermi_level_percent": {"La 5d": 62, "Si 3p": 10, "Ge 4p": 8, "Ag 4d": 7, "La 4f": 5, "the rest": 9}, "states_at_the_fermi_level_per_eV_per_atom_of_its_element": {"La 5d": 0.2, "La 4f": 0.015, "Ag 4d": 0.022, "Ge 4s": 0.002, "Ge 4p": 0.052, "Si 3p": 0.062}}, "ground_state": {"method": "r²SCAN", "program": "our DFT code", "energy_above_hull_meV_per_atom": 2, "magnetic_order": "none"}, "notes_on_the_results": {"notes": ["Within 1.5 eV of the Fermi level the density of states, per eV and atom and averaged over about 0.1 eV, is highest (1.59) at −1.05 eV. It stays above half of that from −1.33 to −0.88 eV. Within 1.5 eV of the Fermi level it is lowest (0.043) at −0.15 eV."]}, "run_times": {"this_property": ["Our DFT code, r²SCAN single point with density of states (6 atoms, 405 k-points, 2,312-point k-mesh for the density of states): 20 s on 16 vCPUs (AMD EPYC)."]}}